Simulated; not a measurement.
{"formula": "RbNiPuBr6", "space_group": "P-31c", "property": "electric field gradients and quadrupole couplings", "method": {"name": "r²SCAN+U (U = 2.4 eV on Ni and 1 eV on Pu)", "program": "our DFT code", "known_error": "In our tests on 74 crystals, none a known magnet or with a U, 83 quadrupole couplings lay typically 10% from the measured ones, but small ones can be far off, and in four salts with nearly degenerate d orbitals Fe's Mössbauer splittings were mostly 1.6 to 3 times too large."}, "notes": ["The gradients are for atoms at rest. Vzz is the tensor's principal value of largest size. A coupling is the size of eQVzz/h, for the isotope's tabulated quadrupole moment Q (Stone, IAEA, INDC(NDS)-0833, 2021).", "Spin–orbit coupling is left out, which can move the gradients at and beside Pu. In our tests it moved some heavy elements' by next to nothing, and Bi's in Bi₂Se₃ by over half.", "The gradient at Ni is less sure than the known error says. In our repeats of gradients over 0.3 × 10²¹ V/m² that passed our other checks, our DFT code's and VASP's sizes differed by over a quarter at 17 of 48 sites of Ni and 12 of 44 of Ir, against 4% of all others.", "The remaining notes are on the crystal's structure and ground state.", "In our tests on five chlorides and bromides, the gap in r²SCAN with a U was up to 1.5 eV too narrow.", "With spin–orbit coupling a gap in r²SCAN+U is usually too narrow, so it needn't be nearer the real one than the gap without.", "r²SCAN+U can choose the wrong magnetic order, or give one to a crystal that really has none."], "caution": "Some of these results are doubtful; see the notes after them.", "structure": {"cell": {"a": 7.122, "c": 15.122}, "sites": [["Rb", "2b", 0, 0, 0], ["Ni", "2c", "1/3", "2/3", 0.25], ["Pu", "2d", "2/3", "1/3", 0.25], ["Br", "12i", 0.0314, 0.3807, 0.1488]], "relaxed_in": "r²SCAN+U (U = 2.4 eV on Ni and 1 eV on Pu)", "starting_structure": "a calculated one from the Alexandria database"}, "values": {"sites": {"Rb": {"Vzz_1e21_V_per_m2": -2.06, "asymmetry": 0.09, "isotope": "87Rb", "quadrupole_coupling_size_MHz": 6.67, "highest_NQR_line_MHz": 3.34}, "Ni": {"Vzz_1e21_V_per_m2": -0.129, "asymmetry": 0.35, "isotope": "61Ni", "quadrupole_coupling_size_MHz": 0.505, "highest_NQR_line_MHz": 0.257}, "Pu": {"Vzz_1e21_V_per_m2": null}, "Br": {"Vzz_1e21_V_per_m2": -14.6, "asymmetry": 0.86, "isotope": "79Br", "quadrupole_coupling_size_MHz": 109, "highest_NQR_line_MHz": 60.7}}}, "ground_state": {"method": "r²SCAN+U", "program": "our DFT code", "energy_above_hull_meV_per_atom": 45, "magnetic_order": "antiferromagnetic", "kind_of_order_is_decided_in_this_method": false}, "notes_on_the_results": {"notes": ["In 10²¹ V/m², Vzz comes out as +13.9 (asymmetry 0.36) at Pu. That isn't given as a value, since the f shell may be partly filled, and this calculation can't be relied on for which of its orbitals are filled.", "By Löwdin's projections, Br's p orbital along the axis of Vzz holds 1.89 electrons, and the two across it 1.79 each on average. These counts move charge from anions to cations, so they compare only between sites with like neighbours, and to about 0.03 electron. In our tests an imbalance of under 0.2 electron followed the gradient poorly.", "The gradients are those of the magnetic state, whose order, uneven filling of the orbitals or slight distortion can give a site a gradient or an asymmetry that the structure's symmetry forbids. Where it makes a site's atoms differ, the largest is given. Vzz runs from −14.6 to +14.1 at Br. An NQR line leaves out the hyperfine field of that order, which would split it.", "Where the asymmetry is near 1, Vzz's sign and axis say little.", "The remaining notes are on the crystal's structure and ground state.", "The ground state's moments on plutonium are the spins alone, without the orbital moments that spin–orbit coupling brings. The real moments on plutonium, and their order, may be quite different, or they may vanish.", "The magnetic order is undecided, since the lowest states are too close to rank with confidence.", "An order of the f orbitals shifts atoms by up to 0.02 Å, which is averaged out in the structure that is given.", "The electrons with a U may settle in several states, and this is the lowest that a search found in this cell."]}, "run_times": {"this_property": ["Our DFT code, r²SCAN+U single point with electric field gradients (18 atoms, 75 k-points, spin-polarised): 2.0 min on 16 vCPUs (Intel Xeon).", "Our DFT code, r²SCAN+U single point (18 atoms, 75 k-points, spin-polarised): 2.6 min on 16 vCPUs (Intel Xeon).", "Together these used 73 vCPU-minutes."]}}